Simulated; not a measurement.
{"formula": "SrCuO2", "space_group": "P4/mmm", "property": "lattice thermal conductivity", "of": {"temperature_K": 300}, "method": {"name": "the phonons' Boltzmann equation with three-phonon, four-phonon and isotope scattering but none by electrons or spins, and wave-like tunnelling between branches, on forces from r²SCAN", "program": "The DFT code, phono3py 4.13 and FourPhonon 1.3, with our own scripts for the force constants", "known_error": "In our test of r²SCAN near 300 K on 44 crystals that are bonded in three dimensions, it lay typically 13% above single crystals' measured values and 50% above polycrystals', and one in ten was off by a factor of 2. None of those was a metal or a magnet, or held hydrogen."}, "notes": ["The crystal is taken as perfectly ordered, and any mixing of its elements on one kind of site, as in a solid solution, would usually lower the conductivity, and greatly if their masses differ widely.", "The conductivity is a mean over directions, for the perfect lattice as it is at 0 K, whether or not that survives to this temperature.", "The force constants were fitted to the forces in 36 randomly displaced supercells, without the long-range forces of Born charges, which need a gap.", "In r²SCAN the crystal has no gap, or one of under 0.1 eV. Heat that electrons carry, which is most of a good metal's, is left out, and so is their scattering of phonons. In our test, InAs, InSb and black phosphorus, whose calculated gaps are under 0.1 eV, came within 13% of their measured conductivities. Cu, TiC and θ-TaN came within 15% of the lattice's part in published calculations that have that scattering, but W was 4 times as high. Al was about 2 to 3.5 times as high as published even without it. TiN, HfN, TaC and NbC, which were checked for their high values, were 4 to 9 times as high as published lattice parts.", "The strongest bonds set the cubic forces' share, which says little of a loosely held atom.", "The carriers' medians are weighted by the heat that each mode carries, and that of the free path needn't be the product of the other two. These medians follow whichever modes still carry the heat, so more scattering can raise them.", "Branches are counted from the lowest at each wavevector.", "The phonons' mesh has 3,825 wavevectors, and a listed mode's share of the heat is that of all its equivalent wavevectors together. The modes nearest Γ also stand for the longer waves that the mesh misses, so their shares, and those of the lowest frequencies, depend on the mesh.", "Tunnelling between branches is in the conductivity, and is left out of the shares of the heat and of the medians.", "The grains' walls are taken to scatter every phonon. The values by axis within one grain have the bulk crystal's tunnelling.", "The heat capacity and the diffusivity too are the vibrations' alone.", "The supercells' electrons are smeared by 0.2 eV, which weakens any anomaly that comes from the Fermi surface.", "Wavevectors q are in the reciprocal axes of the conventional cell.", "The remaining notes are on the crystal's structure and ground state.", "Without a U, r²SCAN can turn an insulating oxide or halide with moments into a metal.", "r²SCAN can give a metal moments that are too large, or that the real one lacks, and can choose the wrong order."], "caution": "Some of these results are doubtful; see the notes after them.", "values": {"conductivity_W_per_m_K": 9.9, "conductivity_by_axis_W_per_m_K": {"a": 12, "b": 12, "c": 6.2}, "isotopically_pure_conductivity_W_per_m_K": 10, "conductivity_in_100_nm_grains_W_per_m_K": 7.0, "conductivity_by_axis_within_one_100_nm_grain_W_per_m_K": {"a": 8.2, "b": 8.2, "c": 4.7}, "frequency_below_which_heat_is_carried_in_100_nm_grains_cm-1": {"50%": 130, "90%": 290}, "percent_of_heat_by_the_lowest_three_branches_in_100_nm_grains": 60, "lattice_thermal_diffusivity_mm2_per_s": 3.7, "isochoric_heat_capacity_MJ_per_m3_K": 2.71, "heat_carriers": {"median_free_path_nm": 14, "median_speed_km_per_s": 3.1, "median_lifetime_ps": 5.4, "percent_of_heat_capacity_that_carries_half_the_heat": 2.9}, "frequency_below_which_heat_is_carried_cm-1": {"50%": 99, "90%": 254}, "percent_of_heat_by_frequency_cm-1": {"0 to 50": 24, "50 to 100": 26, "100 to 150": 19, "150 to 200": 10, "200 to 250": 10, "250 to 300": 4, "300 to 350": 2, "over 350": 5}, "percent_of_heat_by_branch": {"1": 18, "2": 29, "3": 24, "4": 3, "5": 8, "6": 6, "7 to 12": 12}, "modes_that_carry_the_most_heat": [{"branch": 2, "at": "q = (1/15, 0, 0)", "equivalent_wavevectors": 4, "frequency_cm-1": 25, "speed_km_per_s": 4.4, "lifetime_ps": 340, "percent_of_heat": 10.2}, {"branch": 3, "at": "q = (1/15, 1/15, 0)", "equivalent_wavevectors": 4, "frequency_cm-1": 58, "speed_km_per_s": 7.0, "lifetime_ps": 43, "percent_of_heat": 2.8}, {"branch": 3, "at": "q = (1/15, 0, 0)", "equivalent_wavevectors": 4, "frequency_cm-1": 38, "speed_km_per_s": 6.6, "lifetime_ps": 30, "percent_of_heat": 2.0}, {"branch": 3, "at": "q = (1/15, 1/15, 1/17)", "equivalent_wavevectors": 8, "frequency_cm-1": 62, "speed_km_per_s": 6.5, "lifetime_ps": 18, "percent_of_heat": 1.8}, {"branch": 3, "at": "q = (0, 0, 1/17)", "equivalent_wavevectors": 2, "frequency_cm-1": 31, "speed_km_per_s": 5.3, "lifetime_ps": 78, "percent_of_heat": 1.8}, {"branch": 1, "at": "q = (1/15, 0, 1/17)", "equivalent_wavevectors": 8, "frequency_cm-1": 29, "speed_km_per_s": 3.6, "lifetime_ps": 50, "percent_of_heat": 1.7}, {"branch": 2, "at": "q = (1/15, 0, 1/17)", "equivalent_wavevectors": 8, "frequency_cm-1": 30, "speed_km_per_s": 4.0, "lifetime_ps": 34, "percent_of_heat": 1.5}, {"branch": 3, "at": "q = (1/15, 0, 1/17)", "equivalent_wavevectors": 8, "frequency_cm-1": 46, "speed_km_per_s": 5.8, "lifetime_ps": 14, "percent_of_heat": 1.3}], "heat_capacity_weighted_anharmonic_linewidth_percent_of_frequency": 2.4, "cubic_forces_at_classical_thermal_displacements_percent_of_harmonic": 20, "four_phonon_percent_of_heat_carrying_phonons_scattering": 7, "tunnelling_percent_of_conductivity": 2}, "structure": {"cell": {"a": 3.909, "c": 3.445}, "sites": [["Sr", "1a", 0, 0, 0], ["Cu", "1d", 0.5, 0.5, 0.5], ["O", "2e", 0, 0.5, 0.5]], "relaxed_in": "r²SCAN", "starting_structure": "a calculated one from the Open Quantum Materials Database"}, "ground_state": {"method": "r²SCAN", "program": "dft", "energy_above_hull_meV_per_atom": 9, "magnetic_order": "antiferromagnetic"}, "notes_on_the_results": {"notes": ["The forces are those of the antiferromagnetic state that was calculated, at 0 K. Its spins then have less symmetry than the crystal, so the fit averages the force constants over their domains, and misses the harmonic forces by 1.4%. Heat that the spins carry is left out, and so is their scattering of phonons. That scattering would lower the lattice's part, above all where the spins are disordered.", "The conductivity would be 8% higher without four-phonon scattering, and 1% lower in the relaxation-time approximation.", "Our own correction for the longest sound waves, which phono3py's mesh samples poorly, gives 10% of the conductivity.", "Tunnelling isn't calculated again for the mean values without four-phonon scattering, with one isotope of each element and in grains, but is held at 0.21 W/(m K).", "By the fitted force constants, the lowest optical mode at Γ is 157 cm⁻¹, moving the atoms mostly along c, with 51% of its kinetic energy on Cu and 47% on Sr; and the lowest mode of the waves that double the cell, at X, is 97 cm⁻¹, moving the atoms mostly along c, with 83% of its kinetic energy on Sr and 17% on O.", "A separate calculation of its harmonic spectrum, by frozen waves, found no imaginary mode at its own wavevectors.", "The remaining notes are on the crystal's structure and ground state.", "The crystal lies 9 meV per atom above another structure of this formula, one from the Materials Project in space group Cmcm."]}, "run_times": {"this_property": ["Drawing of randomly displaced supercells: 1 s on 4 vCPUs (AMD EPYC).", "r²SCAN single point, 40 runs (spin-polarised): from 37 s (48 atoms, 24 k-points) to 3.6 min (80 atoms, 45 k-points) on 16 vCPUs (AMD EPYC), summing to 69 min.", "phono3py and FourPhonon, phonon Boltzmann transport with three-phonon scattering and randomly sampled four-phonon processes, after a fit of force constants to given forces (4 atoms, 3,825 three-phonon q-points): 2.2 min on 16 vCPUs (AMD EPYC).", "Together these used 19 vCPU-hours."]}}